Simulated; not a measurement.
{"subject": "A step of wet etching: the Hf–O bond of Hf(OH)₃–OZr(OH)₃, attacked in water by OH⁻, with 3 further water molecules", "context": "The cluster is a free molecule that stands for one site of doped or mixed HfO₂, with no lattice to hold it. A metal starts with at most four neighbours here, fewer than it has in many solids, and so may react far more easily than its film. Its levels include its uptake of water, which is taken to be fast, so they aren't like for like with a nonmetal's. It can take up only the case's own few waters, which it shares with any second metal, so it may still have too few. The etchant is met in TMAH, KOH and ammonia baths. Clusters and etchants are crossed systematically, so this needn't be a workable etch, and one step's rate isn't a film's etch rate.", "cluster_smiles": "[OH][Zr]([OH])([OH])[O:2][Hf:1]([OH])([OH])[OH]", "etchant_smiles": "[OH-:3]", "numbered_atoms": "1 is the centre, 2 leaves it, and 3 or an atom like it attacks. Protons on N, O, S and halogens are free to move, so the names are of the starting forms.", "total_charge": -1, "method": {"search": "A learned potential (OrbMol-v2), with a correction for the solvent that we fitted to DFT, searched at random for the complexes, intermediates and saddles, with protons passing directly or by way of the other molecules. It kept only paths on which the named etchant breaks the named bond, though a water may bind the centre too, and which leave the cluster's other bonds whole. So an attack by another of the molecules, on another bond or on a capping group may be faster. It also left out structures with a further bridge to a metal, which can be much lower. Most of that search ran on a quicker network that we taught to copy the potential, which then refined the lowest. A second search tried more of the waters on each metal, and other ways of sharing them and their protons, at the minima and saddles of the likelier paths, and a third did so again at those that then seemed to decide the barrier. DFT converged those that seemed clearly lower, and ωB97M-V chose among them. B3LYP-D4 binds each of a metal's ligands about 10 kJ/mol more weakly than ωB97M-V. That, and its liking for H₃O⁺, were then allowed for in choosing those forms, the paths and the side wells. All structures are closed shells, so no path by way of radicals, or of the solid's own electrons and holes, was searched.", "structures_and_vibrations": "B3LYP-D4 in PySCF, in a C-PCM continuum of water with SMD's radii (but at least 2 Å for metals), then converged the lowest candidates, followed each saddle downhill to both its ends by relaxations in short steps, and gave the vibrations, by differences of its forces. Its basis is def2-SVP on H to F, and def2-TZVP on heavier atoms without the main groups' f functions, with diffuse functions on N, chalcogens and halogens. Every structure, vibration and energy here is from DFT or beyond. ", "energies": "Final energies are single points by PySCF, in the def2-TZVPD basis with density fitting, in SMD's continuum of water at 25 °C, with SMD18's radii for Br and I and at least 2 Å for each metal. Elements past Kr have def2's scalar-relativistic core potentials, and there is no other relativity, no spin–orbit coupling and no counterpoise correction. The second continuum is C-PCM, with 1.2 times the van der Waals radii (1.32 Å for H, and at least 2.4 Å for metals) and no surface tensions. The values in a vacuum are on the same structures. There most ions with two or more negative charges don't bind their last electrons, which only the basis holds in. CCSD(T) is a composite estimate of its basis limit in a vacuum, with ωB97M-V's solvation energy added: Hartree–Fock in quadruple zeta, MP2's correlation extrapolated from triple and quadruple zeta (both by PySCF), and Psi4's DLPNO-CCSD(T) less its local MP2 in triple zeta, with its normal cut-offs, but for a tight one on pairs and looser ones on triples. The bases are jun-cc-pV(n+d)Z for H, B to F and Al to Cl, cc-pwCVnZ for the d block, and aug-cc-pwCVnZ less its highest diffuse shell for the heavier p block, with core potentials from Cu on. The d block's outer cores and the heavier p block's d shells are correlated, and other cores are frozen. On 14 small reactions of ours, the local approximation was 0.014 eV (0.6% of their mean size) from canonical CCSD(T) on average, and at most 0.04 eV (3%), and bound every complex a little too weakly.", "charges_and_bond_orders": "Charges, Wiberg's bond orders (both in intrinsic atomic orbitals) and frontier levels are ωB97M-V's in SMD. Atoms are numbered by their lines in that point's own structure, and angles are in degrees.", "free_energies": "A free energy adds to each method's energy the zero-point and thermal terms of a rigid rotor and harmonic oscillator, with Grimme's free-rotor entropy for soft modes, at 1 mol/L. Each state is the lowest arrangement that was found for it, with no symmetry number or entropy of conformers, so values are for one bond. Changes of conformer and of hydrogen bonds, the moves of protons away from an intermediate's centre or within the reactants' and products' complexes, and a metal's uptake of water are all taken to be fast.", "barriers_and_rates": "The barrier is the largest rise in free energy along the path, from the separate reactants, their complex, or any intermediate that is reached before that rise's top. B3LYP-D4, with estimated thermal terms, judges which minima off the path are so reached. But where such a minimum seemed deep enough to raise the barrier, and its way in lay within about 30 kJ/mol of that top, ωB97M-V at 25 °C settles it for all methods. Every method's barrier is along the path that is lowest by ωB97M-V, which needn't be its own lowest. Rates are Eyring's, with no tunnelling or recrossing. The continuum is that of pure water at 25 °C at every temperature, which is a rough stand-in for a hot or concentrated bath, and its own entropy is counted in the energy. Bringing molecules together costs a gas's entropy here, so a barrier from the separate reactants probably grows too fast with temperature, by roughly 15 kJ/mol in 100 K, and these rates give no reliable activation energy."}, "known_errors": "These calculations missed their check against measurements, in every method. On 31 measured rates of molecules in water, ωB97M-V's barriers are 13 kJ/mol (17%) off on average, which is over a hundredfold in rate. It orders 49 of 53 clearly different pairs of molecules' rates rightly, but its differences are about as far off as the measured ones are large. Against 19 etch rates of Si, Ge and their compounds, each taken as one site's barrier, it's 27 kJ/mol (30%) off, and orders only 16 of 21 clear pairs rightly, so it doesn't predict selectivities. Its 22 activation energies are 30 kJ/mol (51%) too low on average. No molecule tested an oxidation, fluoride's attack on Si, or any bond of Si or Ge but Si–O, and nothing tested HfO₂, ZrO₂, a low-k film or any III–V compound but AlN. For metals, ωB97M-V's barriers are 15 kJ/mol (29%) too low on average for eight exchanges on dissolved Al and Ga. Against nine etch rates of metals' oxides they are 44 (54%) too low, and order only 8 of 14 clear pairs rightly. Water's own path also runs in such a bath, so a barrier above water's doesn't mean that this etchant slows the step. In our own tests, three new searches in place of the one, with an earlier and less thorough way of following them up, moved 102 barriers by 4 kJ/mol (6%) on average, 13 of them by over 10, and by at most 26. Converging and vibrating the structures again in a triple-zeta basis on every atom moved 21 smaller cases' barriers by 1.2 kJ/mol (1.4%) on average, and by at most 4. The forces leave out the grid's response. Adding it, on a finer grid, moved 34 structures' free energies by 0.3 kJ/mol on average (0.4% of a typical barrier), and by at most 3.", "separate_reactants": {"about": "The zero of every level is the cluster alone at 1 mol/L, and the etchant together with its waters at 1 mol/L, each in the continuum. Its metal has taken up no more water there, so the other levels include any that it then binds.", "cluster": {"centre": "Hf6", "centre's_charge": 1.86, "centre's_neighbours": [{"atoms": "Hf6–O5", "group": "O(Zr), which leaves", "length_ang": 1.969, "bond_order": 0.92, "charge": -0.85, "hydrogen_bonds_accepted": 0}, {"atoms": "Hf6–O7", "group": "OH", "length_ang": 2.009, "bond_order": 0.8, "charge": -0.86, "hydrogen_bonds_accepted": 1, "angle_from_the_leaving_atom": 103}, {"atoms": "Hf6–O8", "group": "OH", "length_ang": 1.989, "bond_order": 0.87, "charge": -0.87, "hydrogen_bonds_accepted": 0, "angle_from_the_leaving_atom": 113}, {"atoms": "Hf6–O9", "group": "OH", "length_ang": 1.992, "bond_order": 0.86, "charge": -0.88, "hydrogen_bonds_accepted": 0, "angle_from_the_leaving_atom": 109}], "highest_filled_eV": -10.867, "lowest_empty_eV": 0.49}, "etchant_with_its_waters": {"molecules": "OH⁻ + 3 H₂O", "highest_filled_eV": -9.85}}, "mechanism": "hydrolysis, in which the metal's uptake of water isn't counted as a step of its own", "lowest_path_found": [{"point": "the reactants' complex", "molecules": "HfZrH₁₃O₁₁⁻", "free_energy_at_25_C_kJ_per_mol": {"ωB97M-V": -137.3, "PBE0-D3(BJ)": -101.3, "r²SCAN-D4": -123.9, "LC-ωPBE-D3(BJ)": -128.3, "ωB97M-V in C-PCM": -194.6}, "energy_without_thermal_terms_by_ωB97M-V_kJ_per_mol": -213.8, "centre": "Hf6", "centre's_charge": 1.69, "centre's_neighbours": [{"atoms": "Hf6–O5", "group": "OH(Zr), which leaves", "length_ang": 2.193, "bond_order": 0.45, "charge": -0.83, "hydrogen_bonds_accepted": 0}, {"atoms": "Hf6–O7", "group": "OH₂", "length_ang": 2.304, "bond_order": 0.32, "charge": -0.75, "hydrogen_bonds_accepted": 0, "angle_from_the_leaving_atom": 82}, {"atoms": "Hf6–O8", "group": "OH", "length_ang": 2.062, "bond_order": 0.73, "charge": -0.92, "hydrogen_bonds_accepted": 0, "angle_from_the_leaving_atom": 87}, {"atoms": "Hf6–O9", "group": "OH", "length_ang": 2.036, "bond_order": 0.79, "charge": -0.9, "hydrogen_bonds_accepted": 0, "angle_from_the_leaving_atom": 95}, {"atoms": "Hf6–O11", "group": "OH", "length_ang": 2.042, "bond_order": 0.78, "charge": -0.9, "hydrogen_bonds_accepted": 0, "angle_from_the_leaving_atom": 168}, {"atoms": "Hf6–O12", "group": "OH", "length_ang": 2.118, "bond_order": 0.58, "charge": -0.87, "hydrogen_bonds_accepted": 1, "angle_from_the_leaving_atom": 82}]}, {"point": "saddle 1", "what": "Between the two ends of its descents, Hf6–O5 breaks.", "unstable_mode_per_cm": "81i", "that_mode_mostly_changes": ["O5–Hf6"], "free_energy_at_25_C_kJ_per_mol": {"ωB97M-V": -74.9, "PBE0-D3(BJ)": -47.4, "r²SCAN-D4": -70.2, "LC-ωPBE-D3(BJ)": -65.9, "ωB97M-V in C-PCM": -122.1}, "energy_without_thermal_terms_by_ωB97M-V_kJ_per_mol": -163.0, "centre": "Hf6", "centre's_charge": 1.75, "centre's_neighbours": [{"atoms": "Hf6–O5", "group": "OH(Zr), which leaves", "length_ang": 3.195, "bond_order": 0.06, "charge": -0.87, "hydrogen_bonds_accepted": 1}, {"atoms": "Hf6–O7", "group": "OH", "length_ang": 2.117, "bond_order": 0.58, "charge": -0.88, "hydrogen_bonds_accepted": 1, "angle_from_the_leaving_atom": 87}, {"atoms": "Hf6–O8", "group": "OH", "length_ang": 2.026, "bond_order": 0.79, "charge": -0.93, "hydrogen_bonds_accepted": 0, "angle_from_the_leaving_atom": 60}, {"atoms": "Hf6–O9", "group": "OH", "length_ang": 2.02, "bond_order": 0.83, "charge": -0.88, "hydrogen_bonds_accepted": 0, "angle_from_the_leaving_atom": 169}, {"atoms": "Hf6–O11", "group": "OH", "length_ang": 2.106, "bond_order": 0.6, "charge": -0.88, "hydrogen_bonds_accepted": 1, "angle_from_the_leaving_atom": 74}, {"atoms": "Hf6–O12", "group": "OH", "length_ang": 2.055, "bond_order": 0.74, "charge": -0.92, "hydrogen_bonds_accepted": 0, "angle_from_the_leaving_atom": 86}]}, {"point": "the products' complex", "molecules": "HfH₈O₆ + ZrH₅O₅⁻", "free_energy_at_25_C_kJ_per_mol": {"ωB97M-V": -84.3, "PBE0-D3(BJ)": -60.4, "r²SCAN-D4": -80.5, "LC-ωPBE-D3(BJ)": -76.9, "ωB97M-V in C-PCM": -129.8}, "energy_without_thermal_terms_by_ωB97M-V_kJ_per_mol": -165.9, "centre": "Hf6", "centre's_charge": 1.68, "centre's_neighbours": [{"atoms": "Hf6–O5", "group": "OH(Zr), which leaves", "length_ang": 4.337, "bond_order": 0, "charge": -0.87, "hydrogen_bonds_accepted": 1}, {"atoms": "Hf6–O7", "group": "OH", "length_ang": 2.028, "bond_order": 0.8, "charge": -0.89, "hydrogen_bonds_accepted": 0}, {"atoms": "Hf6–O8", "group": "OH", "length_ang": 2.087, "bond_order": 0.64, "charge": -0.89, "hydrogen_bonds_accepted": 1}, {"atoms": "Hf6–O9", "group": "OH", "length_ang": 2.052, "bond_order": 0.75, "charge": -0.91, "hydrogen_bonds_accepted": 0}, {"atoms": "Hf6–O11", "group": "OH", "length_ang": 2.042, "bond_order": 0.78, "charge": -0.9, "hydrogen_bonds_accepted": 0}, {"atoms": "Hf6–O12", "group": "OH₂", "length_ang": 2.28, "bond_order": 0.35, "charge": -0.73, "hydrogen_bonds_accepted": 0}, {"atoms": "Hf6–O13", "group": "OH₂", "length_ang": 2.266, "bond_order": 0.37, "charge": -0.72, "hydrogen_bonds_accepted": 0}]}], "barrier": {"at_25_C_kJ_per_mol": {"ωB97M-V": 62.4, "PBE0-D3(BJ)": 53.9, "r²SCAN-D4": 53.7, "LC-ωPBE-D3(BJ)": 62.4, "ωB97M-V in C-PCM": 72.5}, "range_over_the_methods_kJ_per_mol": 18.8, "that_range_as_percent_of_ωB97M-V's_barrier": 30, "by_ωB97M-V_it_runs": "from the reactants' complex to saddle 1", "its_parts_by_ωB97M-V_kJ_per_mol": {"energy_in_a_vacuum": 71.6, "the_continuum": -20.8, "zero_point_energy": 6.3, "thermal_enthalpy": -5.3, "minus_T_times_entropy": 10.6}, "the_same_rise_by_the_structures'_B3LYP-D4_kJ_per_mol": 51.8}, "rates": [{"celsius": 25, "barrier_by_ωB97M-V_kJ_per_mol": 62.4, "log10_of_the_rate_per_second_with_1_mol_per_L_of_etchant": {"ωB97M-V": 1.9, "PBE0-D3(BJ)": 3.4, "r²SCAN-D4": 3.4, "LC-ωPBE-D3(BJ)": 1.9, "ωB97M-V in C-PCM": 0.1}}, {"celsius": 80, "barrier_by_ωB97M-V_kJ_per_mol": 64.2, "log10_of_the_rate_per_second_with_1_mol_per_L_of_etchant": {"ωB97M-V": 3.4, "PBE0-D3(BJ)": 4.6, "r²SCAN-D4": 4.7, "LC-ωPBE-D3(BJ)": 3.4, "ωB97M-V in C-PCM": 1.9}}], "net_reaction": {"about": "That bond's reaction with the neutral reagent, between separate molecules in the continuum with no explicit water, each at 1 mol/L but for water, which is pure. Against eight measured equilibria, ωB97M-V's net reactions are 28 kJ/mol (109%) too favourable for the four in which HF replaces a borate's OH, and 6 (47%) off on average for the rest.", "smiles": "O + [OH][Zr]([OH])([OH])[O][Hf]([OH])([OH])[OH] >> [OH][Hf]([OH])([OH])[OH] + [OH][Zr]([OH])([OH])[OH]", "free_energy_at_25_C_kJ_per_mol": {"ωB97M-V": 3.1, "PBE0-D3(BJ)": 5.5, "r²SCAN-D4": 5.6, "LC-ωPBE-D3(BJ)": 3.0, "CCSD(T)": 12.4, "ωB97M-V in C-PCM": -0.4}, "energy_without_thermal_terms_by_ωB97M-V_kJ_per_mol": 37.7}, "starts_in_the_search": 11621, "series": ["Hf(OH)₃ bound to a metal through O, in which what changes is the group that leaves", "Hf(OH)₃–OZr(OH)₃ with each etchant"], "structures_ang": {"the separate cluster": ["O -1.975 -2.887 -0.229", "Zr -0.403 -1.790 -0.796", "O 0.072 -2.306 -2.667", "O 1.134 -1.965 0.451", "O -0.784 0.139 -0.648", "Hf 0.028 1.601 0.391", "O 1.458 0.674 1.455", "O -1.254 2.484 1.630", "O 0.825 2.914 -0.877", "H -2.356 -2.928 0.660", "H 0.867 -2.047 -3.155", "H 2.236 1.093 1.850", "H 1.419 -1.141 0.905", "H -2.195 2.296 1.750", "H 0.927 3.863 -0.720"], "the reactants' complex": ["O 0.861 -1.212 1.549", "Zr -0.256 -2.104 -0.020", "O 1.501 -1.241 -1.285", "O 0.827 -3.826 -0.025", "O -0.998 -0.029 -0.212", "Hf -0.358 2.065 -0.092", "O 0.728 1.299 1.790", "O -2.008 2.395 1.102", "O -1.298 2.655 -1.799", "O -1.771 -2.754 1.162", "O 0.510 3.866 0.325", "O 1.354 1.284 -1.061", "O -1.225 -2.458 -1.794", "H 0.816 0.267 1.753", "H 1.457 -1.471 -2.225", "H 1.684 -3.979 -0.446", "H 0.276 1.508 2.621", "H -2.558 1.683 1.453", "H -0.846 2.636 -2.654", "H -1.752 -2.713 2.129", "H 1.722 -1.587 1.779", "H 1.110 4.030 1.065", "H 1.498 -0.212 -1.236", "H 2.198 1.750 -0.981", "H -1.543 -1.792 -2.418", "H -1.930 -0.058 -0.479"], "saddle 1": ["O 0.243 -2.042 0.536", "Zr -1.677 -1.316 -0.535", "O -1.337 -2.932 -1.706", "O -1.541 0.251 1.113", "O -0.504 0.097 -1.485", "Hf 2.017 1.352 0.025", "O 1.870 -0.257 1.392", "O 2.288 0.062 -1.514", "O 3.810 1.914 0.766", "O -2.814 -2.231 0.903", "O 0.320 2.009 1.084", "O 1.747 2.986 -1.192", "O -3.307 -0.605 -1.542", "H 0.905 -1.341 0.889", "H -0.648 -3.602 -1.606", "H -0.801 0.962 1.123", "H 1.621 -0.068 2.308", "H 1.395 -0.192 -1.824", "H 4.211 2.742 0.465", "H -3.189 -1.860 1.713", "H -0.700 1.042 -1.545", "H -0.053 2.853 0.792", "H 0.770 -2.711 0.076", "H 1.283 3.800 -0.959", "H -1.716 -0.005 2.030", "H -4.194 -0.913 -1.307"], "the products' complex": ["O -1.655 -1.605 0.907", "Zr -1.542 0.046 2.012", "O -3.501 0.636 1.921", "O 0.563 -0.054 2.215", "O -1.068 1.791 0.943", "Hf 1.280 -0.428 -1.949", "O 1.980 -2.277 -2.406", "O -0.707 -0.910 -1.531", "O 3.072 0.560 -2.110", "O -1.661 -0.275 4.034", "O 0.765 0.108 -3.851", "O 1.737 -1.065 0.192", "O 0.707 1.484 -0.876", "H -1.310 -1.461 -0.018", "H -3.925 1.476 2.142", "H 1.082 0.684 2.564", "H 2.304 -2.926 -1.769", "H -1.430 -0.355 -1.854", "H 3.253 1.504 -2.015", "H -2.523 -0.163 4.459", "H -1.818 2.322 0.639", "H -0.097 -0.144 -4.211", "H 1.829 -2.012 0.371", "H 1.273 -0.648 1.014", "H 1.412 2.112 -0.663", "H -0.021 1.601 -0.161"]}, "run_times": ["search by a learned potential (OrbMol-v2) plus a model of solvation (26 atoms): 674 s on 32 vCPUs (AMD EPYC).", "convergence of saddles, with the descents to their ends, by B3LYP-D4 in C-PCM water, in PySCF, 2 runs (26 atoms): 823 to 920 s each on 16 vCPUs (AMD EPYC).", "relaxation of the lowest candidates by B3LYP-D4 in C-PCM water, in PySCF, 4 runs (26 atoms): 359 to 670 s each on 16 vCPUs (AMD EPYC, Intel Xeon).", "search by a learned potential (OrbMol-v2) plus a model of solvation, 5 runs (11 to 26 atoms): 147 to 791 s each on 16 vCPUs (AMD EPYC).", "vibrations by B3LYP-D4 in C-PCM water, in PySCF, 3 runs (26 atoms): 725 to 783 s each on 32 vCPUs (AMD EPYC, Intel Xeon).", "def2-TZVPD single points in PySCF, in four functionals in SMD water, and in ωB97M-V also in C-PCM and a vacuum, 6 runs (26 atoms): 612 to 819 s each on 8 vCPUs (AMD EPYC).", "relaxation of the lowest candidates by B3LYP-D4 in C-PCM water, in PySCF (15 atoms): 397 s on 8 vCPUs (AMD EPYC).", "vibrations by B3LYP-D4 in C-PCM water, in PySCF (15 atoms): 376 s on 16 vCPUs (Intel Xeon).", "relaxation of the lowest candidates by B3LYP-D4 in C-PCM water, in PySCF, 4 runs (3 to 11 atoms): 17 to 189 s each on 4 vCPUs (AMD EPYC).", "vibrations by B3LYP-D4 in C-PCM water, in PySCF, 4 runs (3 to 11 atoms): 7 to 174 s each on 4 vCPUs (AMD EPYC).", "search by a learned potential (OrbMol-v2) plus a model of solvation, 3 runs (3 to 9 atoms): 10 to 290 s each on 4 vCPUs (AMD EPYC).", "def2-TZVPD single points in PySCF, in four functionals in SMD water, and in ωB97M-V also in C-PCM and a vacuum, 5 runs (3 to 15 atoms): 18 to 640 s each on 4 vCPUs (AMD EPYC)."]}